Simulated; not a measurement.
{"formula": "Mg2TiIr3", "space_group": "Cmmm", "property": "relaxed structure and formation energy", "method": {"name": "r²SCAN", "program": "our DFT code", "known_error": "On alloys and other crystals with few anions or none in our tests, it missed measured formation enthalpies by 0.05 eV per atom and volumes by 1.5% on average. Its competing phases and elements may have used any of our builds. Put on one zero, their energies agreed within 0.13 meV per atom in nine of ten, but about one magnetic run in fifty ended in another state."}, "notes": ["A learned potential took the relaxation's first steps, and DFT finished it. No distortion of lower symmetry was looked for, except any that an order of spins or orbitals brings, so the crystal may be unstable against one.", "The values with spin–orbit coupling rest on a further run, with no atom moved. All the others leave it out. In our tests on six compounds, our DFT code and VASP differed by 0.01 eV per atom on average in the coupling's effect on the formation energy.", "The hull is built from a list of measured and predicted phases of these elements, in the same method. Most of those were relaxed by a learned potential and then loosely by DFT, which in a few left the potential's cell as it was.", "In our tests the cohesive energies of 22 transition metals missed by 0.4 eV per atom on average, and a compound carries its elements' errors in proportion.", "The states at the Fermi level are averaged over about 0.1 eV.", "A label such as Mg1 counts that element's sites, in the structure's order.", "The formation energy is relative to hcp Mg, ω-Ti (lower in r²SCAN than its usual form) and fcc Ir.", "Our list of phases has no other structure of this formula, so none was compared."], "values": {"formation_energy_eV_per_atom": -0.715, "energy_above_hull_meV_per_atom": 0, "cohesive_energy_eV_per_atom": 5.63, "band_gap_eV": 0.0, "states_at_fermi_level_per_eV_per_atom": 0.27, "unenhanced_sommerfeld_coefficient_mJ_per_K2_per_mol_of_atoms": 0.63, "density_g_per_cm3": 12.71, "volume_Å3_per_atom": 14.66, "magnetic_order": "none", "formation_energy_with_spin_orbit_eV_per_atom": -0.697, "band_gap_with_spin_orbit_eV": 0.0, "states_at_fermi_level_with_spin_orbit_per_eV_per_atom": 0.25, "dimensions_of_bonding": 3, "is_polar": false, "nearest_neighbours_Å": {"Ti–Ir": 2.62, "Mg–Ir": 2.66}, "neighbours": {"Mg1": "8 Ir (4 at 2.68 and 4 at 2.73 Å) and 6 Mg (4 at 3.08 and 2 at 3.09 Å)", "Mg2": "8 Ir (4 at 2.66 and 4 at 2.67 Å), 4 Ti at 3.05 Å and 2 Mg at 3.09 Å", "Mg3": "8 Ir (2 at 2.67, 2 at 2.69 and 4 at 2.70 Å), 4 Mg at 3.08 Å and 2 Ti at 3.09 Å", "Ti": "8 Ir (2 at 2.62, 4 at 2.64 and 2 at 2.65 Å), 4 Mg (2 at 3.05 and 2 at 3.09 Å) and 2 Ti at 3.14 Å", "Ir1": "2 Ti at 2.62 Å, 6 Mg (2 at 2.66, 2 at 2.68 and 2 at 2.69 Å) and 6 Ir (1 at 3.04, 4 at 3.10 and 1 at 3.13 Å)", "Ir2": "3 Ti (2 at 2.64 and 1 at 2.65 Å), 5 Mg (2 at 2.67, 2 at 2.70 and 1 at 2.73 Å) and 6 Ir at 2.98 to 3.19 Å"}, "lowest_mixture_of_other_formulas": [{"formula": "MgTiIr2", "space_group": "Fm-3m", "share_of_atoms": 0.667, "formation_energy_eV_per_atom": -0.861, "structure_is_from": "the Materials Project"}, {"formula": "MgIr", "space_group": "Cmce", "share_of_atoms": 0.333, "formation_energy_eV_per_atom": -0.401, "structure_is_from": "the Materials Project"}], "energy_above_that_mixture_meV_per_atom": -7}, "structure": {"cell": {"a": 4.36, "b": 13.061, "c": 6.177}, "sites": [["Mg", "2a", 0, 0, 0], ["Mg", "2d", 0, 0, 0.5], ["Mg", "4i", 0, 0.3331, 0], ["Ti", "4j", 0, 0.3366, 0.5], ["Ir", "4l", 0, 0.5, 0.2537], ["Ir", "8n", 0, 0.1692, 0.2585]], "relaxed_in": "r²SCAN", "before_relaxation": {"source": "a calculated one from the Alexandria database", "space_group": "Cmmm", "cell": {"a": 4.414, "b": 13.214, "c": 6.17}, "sites": [["Mg", "2a", 0, 0, 0], ["Mg", "2d", 0, 0, 0.5], ["Mg", "4i", 0, 0.3332, 0], ["Ti", "4j", 0, 0.3364, 0.5], ["Ir", "4l", 0, 0.5, 0.2539], ["Ir", "8n", 0, 0.1693, 0.2586]]}}, "notes_on_the_results": {"notes": ["The relaxed crystal is itself among the listed phases, one from Alexandria.", "No lower state came from starting with parallel or opposed spins."]}, "run_times": {"relaxation_and_ground_state": ["The learned potential PET-MAD, first guess at the structure, which DFT may not use (12 atoms): 12 s on 4 vCPUs (AMD EPYC).", "Our DFT code, r²SCAN single point, 8 runs (12 atoms): from 10 s (192 k-points, light settings) to 26 s (200 k-points, spin-polarised, light settings) on 4 vCPUs (AMD EPYC), summing to 2.3 min.", "Our DFT code, r²SCAN single point, 4 runs (24 atoms, spin-polarised, light settings): from 16 s (100 k-points) to 22 s (96 k-points) on 16 vCPUs (AMD EPYC), summing to 73 s.", "Our DFT code, r²SCAN relaxation, 2 runs (12 atoms): 12 s (192 k-points, 5 steps) and 15 s (480 k-points, 4 steps) on 16 vCPUs (AMD EPYC).", "Our DFT code, r²SCAN single point with band energies (12 atoms, 270 k-points, bands at 204 k-points): 10 s on 16 vCPUs (AMD EPYC).", "Our DFT code, r²SCAN single point with density of states (12 atoms, 144 k-points, 1,152-point k-mesh for the density of states): 10 s on 16 vCPUs (AMD EPYC).", "Our DFT code, r²SCAN+SOC single point with density of states (12 atoms, 144 k-points, 1,152-point k-mesh for the density of states): 35 s on 16 vCPUs (AMD EPYC).", "Together these used 51 vCPU-minutes."]}}